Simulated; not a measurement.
{"formula": "ZrRh2Pd", "space_group": "P4/mmm", "property": "orbital make-up of the electronic states", "method": {"name": "r²SCAN, with Löwdin's projections of the states", "program": "our DFT code", "known_error": "In our tests on 61 crystals, our DFT code and VASP agreed within 0.05 eV on a centre and 1 point on a share nine times in ten, but another choice of orbitals often changes a share by 10 to 60% of itself, and typically moves a centre by 0.1 eV, or by 0.3 for an early metal's d and 0.7 for a metal's p."}, "notes": ["Our DFT code projects the states on free atoms' orbitals, made orthogonal by Löwdin's method, and our own script averages over energy, so counts and shares are approximate.", "A shell's centre is the mean energy of the middle 80% of its filled states, over all its element's atoms, and its marks are the means around their 10% and 90% points. Its count includes its share of the bonds, so a formally empty shell has one too.", "Energies are from the Fermi level, and states are counted down to −12 eV, or −17 for Zr 4d. A shell may have gaps between its marks, so its centre is a mean and needn't be a level. Weight in a distant band can pull a mark far out, and the centre too.", "Densities of states are of both spins, and are converged to about 5%, except beside narrow peaks and in dips. Those at the Fermi level are averaged over about 0.1 eV, so beside a steep edge they take in its tail.", "The rest of the states lies in shells that aren't named, such as most elements' outer s, or in no orbital, as between the atoms. Most metals' empty p shells aren't projected on, so their neighbours' counts and shares take in part of that weight."], "values": {"filled_shells": {"Zr 4d": {"electrons_per_atom": 2.9, "centre_eV": -2.91, "lower_mark_eV": -5.0, "upper_mark_eV": -0.6}, "Rh 4d": {"electrons_per_atom": 8.3, "centre_eV": -2.47, "lower_mark_eV": -4.6, "upper_mark_eV": -0.7}, "Pd 4d": {"electrons_per_atom": 9.1, "centre_eV": -3.51, "lower_mark_eV": -4.9, "upper_mark_eV": -1.4}}, "states_at_the_fermi_level_per_eV_per_atom": 0.91, "mean_states_per_eV_per_atom_in_ranges_from_the_fermi_level": {"−1.5 to 0 eV": 1.09, "−0.3 to 0 eV": 0.9, "0 to 0.3 eV": 0.96, "0 to 1.5 eV": 0.32}, "shares_at_the_fermi_level_percent": {"Rh 4d": 62, "Pd 4d": 17, "Zr 4d": 11, "the rest": 11}, "states_at_the_fermi_level_per_eV_per_atom_of_its_element": {"Zr 4d": 0.39, "Rh 4d": 1.12, "Pd 4d": 0.6}}, "structure": {"cell": {"a": 3.992, "c": 3.87}, "sites": [["Zr", "1a", 0, 0, 0], ["Rh", "2e", 0, 0.5, 0.5], ["Pd", "1c", 0.5, 0.5, 0]], "relaxed_in": "r²SCAN", "starting_structure": "a calculated one from the Alexandria database"}, "ground_state": {"method": "r²SCAN", "program": "our DFT code", "energy_above_hull_meV_per_atom": 43, "magnetic_order": "none"}, "notes_on_the_results": {"notes": ["Within 1.5 eV of the Fermi level the density of states, per eV and atom and averaged over about 0.1 eV, is highest (1.79) at the lower end of that range. Within 1.5 eV of the Fermi level it is lowest (0.045) at +1.25 eV."]}, "run_times": {"this_property": ["Our DFT code, r²SCAN single point with density of states (4 atoms, 9×9×9 k-mesh, 17×17×17 k-mesh for the density of states): 23 s on 4 vCPUs (AMD EPYC)."]}}